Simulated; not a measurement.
{"film": "amorphous In–Ga–Zn oxide (In:Ga:Zn = 1:4:1)", "defect": "one added H", "method": "Plane-wave PAW DFT in VASP 6.6.1, with the potentials In_d, Ga_d_GW, Zn, O and H, at 450 eV, in a periodic amorphous cell of about 72 metal atoms, made self-consistent at the one k-point (¼, ¼, ¼). Each run begins with a rough one in PBEsol, which in a charged cell gives a BRMIX warning, as it starts from neutral atoms. Every run is a single point at a structure that r²SCAN relaxed in our DFT code, in a cell that a learned potential had quenched. A defect's structure is a minimum from a search about one site. It needn't be the lowest there, nor its charge the stable one. The cell has one defect for about 100 O, and a uniform background cancels any charge. Its O are matched to the perfect film's by the least movement, which also names any vacant site, and a distance from the defect is from the nearest of that site and its H. r²SCAN and LAK are meta-GGAs, and HSE06 is a screened hybrid. A quadrupole coupling, as NMR sees it, is C_Q = eQV_zz/h, where V_zz is the largest principal value in size of the electric field gradient at the nucleus, with the atoms at rest and no spin. η is that tensor's asymmetry, from 0 to 1, and near 1 the sign of C_Q means little. Q is 2.85783 for ²H, −25.58 for ¹⁷O, 772 for ¹¹⁵In, 107 for ⁷¹Ga and 122 for ⁶⁷Zn, in mb (Pyykkö, Mol. Phys. 116, 1328, 2018), the last good to 8%. The cores are frozen, so their polarisation is left out. The atoms described are any H, any hydroxyl's O, the nearest metal to any H on metal and, where electrons are trapped, the nearby metal or pair of metals whose spheres gain most s electrons in r²SCAN. Beside an H, those must also match the metals that hold the electrons in our DFT code. If that leaves no O or no metal, the most changed one is added, which is that within 4 Å whose 1s level the defect moves most, up or down. In, Ga and Zn count as bonded to O within 2.65, 2.35 and 2.5 Å, and to H within 2.45, 2.2 and 2.25, and H to O within 1.3.", "film's_making": "The film is modelled by 8 cubic, periodic and stoichiometric cells of 174 atoms, with no surface and no hydrogen of their own. A learned potential cooled each from a melt, at 10 K/ps from 1,900 to 700 K, at no pressure. r²SCAN relaxed the cells to zero pressure, though a cube keeps a shear stress of about 1 GPa, and aged them: it put a vacancy (neutral, and +2) or a proton at each O, or a hydride beside each metal atom, relaxed, undid that and relaxed again, and kept any form that was over 0.04 eV lower with no O–O or metal–metal bond. A wider search can still find lower ones. A sputtered or ALD film isn't made so, and its structure may differ.", "known_errors": "Against PySCF's r²SCAN with all electrons in 11 small molecules, the gradients at In, Ga and Zn were on average 10 to 12% too small with the usual potentials, and 2 to 4% with semicore ones, which free the next s and p shells. With either they were about 4% too small at O, and 3% too large at H. In four cells of amorphous InGaZnO₄, semicore potentials raised In's by 10%, Ga's by 9% and Zn's by 4%. No value here is corrected for that. In five defects' cells with the usual potentials, a cutoff of 600 eV or four k-points moved an element's in r²SCAN by under 1% on average. No larger cell was tried, and no second code has repeated a film.", "lab_check": "Against seven measured couplings of Zn, Ga and O in crystalline oxides and hydroxides, r²SCAN's median miss was 20%, which misses our bar of 15%, LAK's 20% and HSE06's 18%. r²SCAN's were 20 to 26% too small at three Ga, 43% at the one Zn, and up to 17% too large at three O. With semicore potentials, which we tried afterwards, its median miss was 18%. We found none at In or H, or in a film.", "series": "Quadrupole couplings: added H atoms in amorphous In–Ga–Zn oxide (In:Ga:Zn = 1:4:1)", "cell": {"name": "cell 8, site 73", "atoms_with_no_defect": "In12 Ga48 Zn12 O102", "side_Å": 12.8, "film's_density_g/cm³": 5.53}, "charge": "+1", "hydrogen_is": "a hydroxyl", "atoms_within_4_Å_of_the_defect_or_described_below,_by_their_numbers_in_this_cell,_xyz_in_Å": "H 174: 0.00 0.00 0.00; O 152: -0.49 0.84 -0.12; O 120: 0.92 -1.73 0.05; Ga 50: -1.99 0.62 -1.16; Zn 65: 0.83 2.29 0.48; O 163: 2.47 1.30 -0.06; O 171: 0.69 1.74 2.33; Ga 41: -0.42 -3.07 0.37; O 147: -3.13 -0.69 -0.49; Ga 21: 2.61 -1.73 0.87; O 157: -1.43 0.40 -2.89; O 123: 1.91 -0.48 -2.62; O 96: -1.89 -2.40 1.25; Ga 34: 2.43 1.18 -1.90; O 131: -2.11 -0.11 2.56; In 7: 1.16 -2.44 -2.06; Ga 12: -1.19 -1.64 2.83; Ga 39: 1.30 0.22 3.24; O 81: 1.00 1.90 -2.84; O 127: 0.61 -1.59 3.16; Ga 48: 0.37 0.19 -3.59; O 112: 2.86 -0.51 2.22; Ga 24: -3.32 -0.87 1.37; O 138: -0.50 -3.56 -1.38; In 11: -1.25 1.77 3.21; O 101: -3.10 2.11 -1.14", "about_this_form": ["The film doesn't go back once this defect is undone, so its changes include a lasting rearrangement."], "nuclei": [{"nucleus": "²H of atom 174", "is": "a hydroxyl's H", "neighbours_(and_how_many_O_each_metal_has)": "nearest O at 0.981 and 1.96 Å; its O has Ga at 1.84 Å (4 O), Zn at 2.05 Å (4 O)", "C_Q_MHz": {"r²SCAN": 0.246, "LAK": 0.245, "HSE06": 0.247}, "η": {"r²SCAN": 0.11, "LAK": 0.11, "HSE06": 0.1}}, {"nucleus": "¹⁷O of atom 152", "is": "a hydroxyl's O", "neighbours_(and_how_many_O_each_metal_has)": "Ga at 1.84 Å (4 O), Zn at 2.05 Å (4 O); H at 0.981 Å", "from_the_defect_Å": 0.98, "in_the_perfect_film": "Ga at 1.80 Å (4 O), Zn at 1.91 Å (4 O), In at 2.39 Å (5 O)", "moved_from_there_Å": 0.83, "in_the_perfect_film_in_r²SCAN": {"C_Q_MHz": 5.19, "η": 0.94}, "C_Q_MHz": {"r²SCAN": 7.58, "LAK": 7.34, "HSE06": 7.72}, "η": {"r²SCAN": 0.65, "LAK": 0.74, "HSE06": 0.64}}, {"nucleus": "⁷¹Ga of atom 50", "is": "the most changed metal within 4 Å", "neighbours": "O at 1.84, 1.84, 1.85 and 1.86 Å; nearest metal Zn at 3.02 Å", "from_the_defect_Å": 2.39, "in_the_perfect_film": "O at 1.80, 1.85, 1.89 and 1.90 Å; nearest metal Zn at 3.10 Å", "moved_from_there_Å": 0.29, "in_the_perfect_film_in_r²SCAN": {"C_Q_MHz": -18.8, "η": 0.55}, "C_Q_MHz": {"r²SCAN": 10.6, "LAK": 10.4, "HSE06": 10.8}, "η": {"r²SCAN": 0.62, "LAK": 0.64, "HSE06": 0.59}}], "other_atoms_within_4_Å": {"columns": "the atom (and its neighbours), its distance from the defect in Å, C_Q in MHz in the perfect film in r²SCAN, the same here in r²SCAN, LAK and HSE06, and η here in r²SCAN", "rows": ["O 120 (InGa2) 1.96 4.57 -3.66 -3.48 -3.75 0.78", "Zn 65 (4 O) 2.48 -23.9 -20.4 -20.7 -21.1 0.24", "O 163 (Ga2Zn) 2.79 -4.77 -5.25 -5.07 -5.39 0.64", "O 171 (InGaZn) 2.99 4.15 4.19 3.91 4.41 0.74", "Ga 41 (4 O) 3.12 -17.1 -18.2 -18.2 -19.0 0.60", "O 147 (Ga3) 3.24 6.56 6.38 5.99 6.57 0.30", "Ga 21 (4 O) 3.25 -12.9 -10.6 -10.6 -10.9 0.90", "O 157 (InGa2Zn, was Ga2Zn) 3.25 5.62 -4.23 -4.05 -4.39 0.95", "O 123 (InGa2Zn) 3.28 1.65 -1.59 -1.44 1.72 0.98", "O 96 (Ga3Zn, was Ga3) 3.30 3.89 3.78 3.62 3.89 0.72", "Ga 34 (4 O) 3.30 19.5 20.4 20.3 21.1 0.83", "O 131 (InGa2) 3.32 4.58 4.91 4.49 5.18 0.09", "In 7 (6 O) 3.40 -200 -202 -200 -214 0.51", "Ga 12 (4 O) 3.48 17.9 22.3 22.4 23.2 0.59", "Ga 39 (5 O) 3.50 -7.2 -6.7 -6.7 -7.1 0.94", "O 81 (InGa2) 3.56 5.57 5.83 5.41 6.07 0.50", "O 127 (Ga3) 3.59 4.00 4.95 4.75 5.03 0.29", "Ga 48 (5 O) 3.61 10.0 7.5 7.4 7.5 0.19", "O 112 (Ga3) 3.66 5.56 5.63 5.37 5.78 0.47", "Ga 24 (5 O) 3.70 -11.3 -7.3 -7.3 -7.4 0.67", "O 138 (In2Ga) 3.85 5.10 5.14 4.71 5.42 0.54", "In 11 (5 O) 3.87 -197 252 251 266 0.36", "O 101 (Ga3) 3.92 5.99 6.23 5.93 6.41 0.17"]}, "run_times": ["r²SCAN ground state, with core levels and field gradients, in VASP, 2 runs (174 to 175 atoms): 799 to 886 s each on 16 vCPUs (AMD EPYC).", "LAK ground state, with core levels and field gradients, in VASP (175 atoms): 838 s on 16 vCPUs (AMD EPYC).", "HSE06 ground state, with core levels and field gradients, in VASP (175 atoms): 3,534 s on 16 vCPUs (AMD EPYC)."]}